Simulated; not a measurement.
{"formula": "GeSi", "space_group": "P-6m2", "property": "relaxed structure and formation energy", "method": {"name": "r²SCAN", "program": "dft", "known_error": "On alloys and other crystals with few anions or none in our tests, it missed measured formation enthalpies by 0.05 eV per atom and volumes by 1.5% on average. Its competing phases and elements may have used one too. Put on one zero, their energies agreed within 0.13 meV per atom in nine of ten, but about one magnetic run in fifty ended in another state."}, "notes": ["A learned potential took the relaxation's first steps, and DFT finished it. No distortion of lower symmetry was looked for, except any that an order of spins or orbitals brings, so the crystal may be unstable against one.", "The hull is built from a list of measured and predicted phases of these elements, in the same method. Most of those were relaxed by a learned potential and then loosely by DFT, which in a few left the potential's cell as it was.", "The formation energy is relative to diamond Ge and diamond Si."], "caution": "Some of these results are doubtful; see the notes after them.", "values": {"formation_energy_eV_per_atom": 0.024, "energy_above_hull_meV_per_atom": 24, "cohesive_energy_eV_per_atom": 4.25, "band_gap_eV": 0.56, "gap_is_direct": false, "least_direct_gap_eV": 0.82, "density_g_per_cm3": 3.92, "volume_Å3_per_atom": 21.33, "magnetic_order": "none", "dimensions_of_bonding": 3, "is_polar": false, "nearest_neighbours_Å": {"Si–Si": 2.37, "Ge–Si": 2.4}, "neighbours": {"Ge": "3 Si at 2.40 Å and 1 Ge at 2.47 Å", "Si": "1 Si at 2.37 Å and 3 Ge at 2.40 Å"}, "lowest_mixture_of_other_formulas": [{"formula": "Ge", "share_of_atoms": 0.5}, {"formula": "Si", "share_of_atoms": 0.5}], "energy_above_that_mixture_meV_per_atom": 24}, "measured": ["Measured on Si0.5Ge0.5 (alloy, amorphous): optical gap 1.43 eV (film, hydrogenated a-Si,Ge:H, about 50 at.% Ge, magnetron sputtered, Tauc plot).", "Measured on Si0.5Ge0.5 (alloy, amorphous): optical gap 1.45 eV (film, hydrogenated a-Si,Ge:H, about 50 at.% Ge, glow discharge, Tauc plot)."], "structure": {"cell": {"a": 3.907, "c": 6.454}, "sites": [["Ge", "2g", 0, 0, 0.191], ["Si", "2h", "1/3", "2/3", 0.3166]], "relaxed_in": "r²SCAN", "before_relaxation": {"source": "a calculated one from the Alexandria database", "space_group": "P-6m2", "cell": {"a": 3.943, "c": 6.504}, "sites": [["Ge", "2g", 0, 0, 0.192], ["Si", "2h", "1/3", "2/3", 0.3173]]}}, "notes_on_the_results": {"notes": ["With a gap as narrow as this crystal's, r²SCAN can put the wrong valley lowest, as it does in Ge.", "Another structure of this formula, one from the Materials Project in space group P2_1, lies 16 meV per atom below the crystal. That structure has a formation energy of 0.008 eV per atom and 21.4 Å³ per atom, and is listed with 32 atoms in its primitive cell. On its own mesh of k-points, that structure's gap is 0.7 eV in r²SCAN (a full calculation, which looks between those k-points, may find it up to 1 eV narrower, or closed).", "No moments survive from a start with parallel spins.", "The band gap is indirect, from Γ to a point near k = (0.5, 0, 0.41). The least direct gap lies at Γ. Here k is in the reciprocal axes of the conventional cell.", "At its size, the gap in r²SCAN is typically 20 to 40% too narrow, by our tests, and can be under half the real one."]}, "run_times": {"relaxation_and_ground_state": ["The learned potential PET-MAD, first guess at the structure, which DFT may not use (4 atoms): 13 s on 4 vCPUs (AMD EPYC).", "r²SCAN single point, 2 runs (4 atoms): 7 s (144 k-points, spin-polarised) and 7 s (600 k-points) on 4 vCPUs (AMD EPYC).", "r²SCAN relaxation (4 atoms, 320 k-points, 6 steps): 9 s on 4 vCPUs (AMD EPYC).", "r²SCAN single point with band energies, 2 runs (4 atoms, 320 k-points): 6 s (bands at 12 k-points) and 10 s (bands at 138 k-points) on 4 vCPUs (AMD EPYC).", "Together these used 3.5 vCPU-minutes."]}}